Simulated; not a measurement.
{"material": "Im-3m Cr(110) on Pm-3m RbAu(110)", "family": "metals on semiconductors and insulators", "design": {"substrate": "RbAu", "film": "Cr", "fit": 1}, "method": "One abrupt interface between two stoichiometric slabs in vacuum, at 0 K, with the film strained to the substrate. Indices are on the axes of each space group's standard setting. Each crystal was relaxed beforehand in r²SCAN+rVV10 in VASP. The learned potential PET-MAD ranked its faces and endings, and with D3 chose the arrangement, and but for magnetic metals and some other magnets set the film's thinning and inner displacements and each slab's far face, which DFT holds as they are. r²SCAN+rVV10 in our DFT code (PAW, 480 eV, dipole correction) relaxed up to 6 Å on each side of the interface, and the same atoms of each slab alone, for up to three pairs of endings. The values are those of the pair with the highest work of separation less the cost of its two cuts, which is the potential's less what the bare slabs gain in DFT. Band edges are those of the unstrained bulk crystals in HSE06, plus any spin–orbit shift from r²SCAN in VASP, lined up by the atoms' potentials in each slab's middle, and followed to the interface along any field there.", "check_against_measurements": {"summary": "The barriers were compared with published measurements on 249 pairs, whatever face was measured and with a pair's two barriers related by its measured gap, and were 0.45 eV off for electrons and 0.53 for holes (root mean square), with the largest misses on wide gaps. Their differences between two substrates under one metal beat predicting none, though for electrons only narrowly without the gaps of over 5 eV, but those between two metals on one substrate didn't: they were 0.44 eV off against 0.38, though 70% of those measured at 0.2 eV or more had the right sign. The works were compared with those of 62 pairs, mostly from liquid drops on ceramics or glass and then raised by 28% (the median by which the solid metals' calculated surface energies exceed their liquids' measured surface tensions), and were 0.76 J/m² too high on average, most of all on nitrides, SiC and diamond, and their differences were worse than predicting none (1.04 against 0.54 J/m²). The dipole is unchecked. Where two metals' barriers were calculated to differ by 0.65 eV or more, the measured difference was typically a third of that, so a ranking of metals is the calculation's, and may not hold in real contacts. The 25 electron barriers that were calculated at 0.6 eV or less, with 1.5 eV or more for holes, were 0.5 eV too low on average. About a fifth of the library was added after this comparison: most of its magnets, ordered alloys and semimetals, every crystal of over 24 atoms, and those with Pr, Nd or a noble gas. Eleven electron barriers with those metals, seven of them Cr's, were then 0.77 eV off, or 0.43 without Cr on BN, which was 2.2 eV too low. Three more were stopped unfinished.", "properties": {"electron barrier": {"bar": "missed, with an error in a change of substrate of 0.63 eV, against a bar of 0.40 and 1.31 for predicting no change", "least_change_taken_as_resolved": "0.65 eV"}, "hole barrier": {"bar": "missed, with an error in a change of substrate of 0.80 eV, against a bar of 0.40 and 1.71 for predicting no change", "least_change_taken_as_resolved": "0.8 eV"}}, "failed": {"a barrier's change between two metals on one substrate": "an error of 0.44 eV, against a bar of 0.40 and 0.38 for predicting no change", "work of separation": "an error in a change of 1.04 J/m², against a bar of 0.45 and 0.54 for predicting no change"}}, "known_limit": "Against measurements of liquid metals on crystals with a gap, this method's works of separation did worse than predicting no change. They are those of ideal, clean faces, and can be many times the measured ones, above all on diamond, SiC and nitrides.", "warnings": ["r²SCAN makes chromium's moments several times too large, and its real order is a spin-density wave, so these values needn't be real chromium's.", "Chromium's calculated lattice constant is 2.3% over the measured one, so the strains aren't real chromium's.", "Nothing tests how far the two crystals would react in time, or whether this interface could be grown. Other faces, endings or oxygen contents can give very different values."], "caution": "Some of these results are doubtful; see the notes after them.", "substrate": {"formula": "RbAu", "space_group": "Pm-3m", "lattice_lengths_A": [4.047, 4.047, 4.047], "face": "(110)", "cells_in_the_ending": 1, "outer_planes_before_relaxing": "RbAu, RbAu at 2.9 Å", "on_the_relaxed_bare_face": "each element's outermost atom lies at a depth of 0.0 Å for Rb and 0.2 Å for Au", "hse06_gap_eV": 0.18, "r2scan_rvv10_gap_without_spin_orbit_coupling_eV": 0.38, "spin_orbit_coupling_included": true, "bare_ionisation_energy_eV": 2.87, "bare_electron_affinity_eV": 2.69}, "film": {"formula": "Cr", "space_group": "Im-3m", "lattice_lengths_A": [2.951, 2.951, 2.951], "face": "(110)", "cells_in_the_ending": 1, "outer_planes_before_relaxing": "Cr₂, Cr₂ at 2.1 Å", "space_group_note": "The group is that without the spins. The cell was relaxed in a magnetic order of lower symmetry.", "note": "The lattice lengths are the unstrained crystal's, and the bare levels the strained film's.", "bare_work_function_eV": 5.01}, "fit": "2 cells of Cr(110) on 1 of RbAu(110), with [1-10] along [001], in 23.2 Å² and 40 atoms; the film is strained by −3.0% and −3.0% in the plane and +3.3% along its normal", "values": {"electron_barrier_eV": -0.1, "hole_barrier_eV": 0.28, "work_of_separation_J_per_m2": 1.6, "shortest_distance_across_A": 2.64, "interface_dipole_eV": 2.42}, "standard_errors": {"electron_barrier_eV": 0.2, "hole_barrier_eV": 0.2, "interface_dipole_eV": 0.2}, "definitions": {"electron_barrier_eV": "The substrate's conduction edge less the Fermi level.", "hole_barrier_eV": "The Fermi level less the substrate's valence edge.", "work_of_separation_J_per_m2": "The energy to part the interface into two relaxed slabs, with the film still strained.", "shortest_distance_across_A": "The shortest distance between an atom of the substrate and one of the film.", "interface_dipole_eV": "How far joining raises the film's levels against the substrate's, from where a common vacuum level puts them.", "standard_errors": "Rough allowances for tied endings, a field in a slab, charge in r²SCAN's bands or a semimetal's gap on the k-mesh. They aren't statistical, and leave out the method's own error."}, "search": ["the learned potential PET-MAD, with D3's dispersion, relaxed 32 placings, and has a work of separation of 1.90 J/m² for this one", "RbAu ends, before relaxing and in one cell of its face, in RbAu, RbAu at 2.9 Å", "Cr ends, before relaxing and in one cell of its face, in Cr₂, Cr₂ at 2.1 Å", "the potential has no spin, and was given V in place of Cr", "in the search, magnetic Cr kept its bulk's structure throughout"], "other_endings": [], "bonding": "shortest distance across 2.64 Å (Cr–Au, the film's atom first); contacts within 1.17 times their covalent radii and 0.7 Å of both atoms' shortest: Cr–Au 17.3 per nm² at 2.64–2.91 Å, Cr–Rb 4.3 per nm² at 3.23 Å", "magnetism": ["bulk Cr is antiferromagnetic, with 2.7 µB on Cr, which came lowest from 3 collinear starts in VASP's r²SCAN before it was relaxed, by 293 meV for each magnetic atom; longer and non-collinear orders weren't tried, and the real crystal's may differ", "in our DFT code's spheres, which differ from VASP's, its magnetic atoms nearest the interface have 2.6 to 2.7 µB on Cr, against 2.8 µB on Cr at the bare face; inside the slab they have 2.3 µB on Cr", "Cr's cells are counted as magnetic ones, and its slab's moments needn't cancel", "with spins started as in the bulk, the joined cell has 0.7 µB, and its parts 0.0"], "moments_of_the_structures_atoms_bohr_magnetons": [-0.0, -0.0, -0.0, -0.0, -0.0, -0.0, -0.0, -0.0, -0.0, -0.0, 0.0, -0.0, 0.0, 0.0, -0.0, 0.05, 2.84, -2.82, 2.39, -2.38, 2.31, -2.29, 2.26, -2.23, 2.32, -2.21, 2.73, -2.71, 2.84, -2.81, 2.39, -2.38, 2.31, -2.3, 2.26, -2.26, 2.32, -2.25, 2.73, -2.64], "structure": {"cell_A": [[4.047, 0.0, 0.0], [0.0, 5.723, 0.0], [0.0, 0.0, 48.0]], "symbols": "Rb Au Rb Au Rb Au Rb Au Rb Au Rb Au Rb Au Rb Au Cr Cr Cr Cr Cr Cr Cr Cr Cr Cr Cr Cr Cr Cr Cr Cr Cr Cr Cr Cr Cr Cr Cr Cr", "substrate_atoms": 16, "positions_from_the_learned_potential_A": [[4.04, 2.87, 7.15], [2.02, 0.01, 7.33], [4.04, 0.0, 10.08], [2.02, 2.87, 10.0], [0.0, 2.86, 12.89], [2.02, 0.0, 12.89], [0.0, 0.0, 15.75], [2.02, 2.86, 15.75], [0.0, 2.86, 18.61], [2.02, 0.0, 18.61], [0.0, 0.0, 21.47], [2.02, 2.86, 21.47], [0.0, 2.82, 24.36], [2.01, 5.67, 24.22], [4.03, 5.66, 26.87], [2.01, 2.8, 27.91], [3.89, 1.36, 40.85], [1.87, 2.79, 40.85], [1.87, 1.36, 38.7], [3.89, 2.79, 38.7], [3.89, 1.36, 36.54], [1.87, 2.79, 36.54], [1.87, 1.36, 34.38], [3.89, 2.79, 34.38], [3.89, 1.36, 32.23], [1.87, 2.79, 32.23], [1.87, 1.36, 30.07], [3.89, 2.79, 30.07], [3.89, 4.22, 40.85], [1.87, 5.65, 40.85], [1.87, 4.22, 38.7], [3.89, 5.65, 38.7], [3.89, 4.22, 36.54], [1.87, 5.65, 36.54], [1.87, 4.22, 34.38], [3.89, 5.65, 34.38], [3.89, 4.22, 32.23], [1.87, 5.65, 32.23], [1.87, 4.22, 30.07], [3.89, 5.65, 30.07]], "relaxed_positions_A": [[4.04, 2.87, 7.15], [2.02, 0.01, 7.33], [4.04, 0.0, 10.08], [2.02, 2.87, 10.0], [0.0, 2.86, 12.89], [2.02, 0.0, 12.89], [0.0, 0.0, 15.75], [2.02, 2.86, 15.75], [0.0, 2.86, 18.61], [2.02, 0.0, 18.61], [0.0, 0.0, 21.47], [2.02, 2.86, 21.47], [-0.01, 2.82, 24.37], [2.02, 5.67, 24.21], [4.03, 5.66, 26.97], [1.96, 2.79, 27.95], [3.89, 1.36, 40.75], [1.87, 2.79, 40.75], [1.87, 1.36, 38.6], [3.89, 2.79, 38.6], [3.89, 1.36, 36.44], [1.87, 2.79, 36.44], [1.87, 1.36, 34.34], [3.89, 2.79, 34.33], [3.89, 1.37, 32.23], [1.87, 2.79, 32.21], [1.87, 1.33, 30.15], [3.91, 2.79, 29.97], [3.89, 4.22, 40.75], [1.87, 5.65, 40.75], [1.87, 4.22, 38.6], [3.89, 5.65, 38.6], [3.89, 4.22, 36.44], [1.87, 5.65, 36.44], [1.87, 4.22, 34.34], [3.89, 5.65, 34.34], [3.89, 4.21, 32.23], [1.87, 5.65, 32.26], [1.87, 4.24, 30.15], [3.89, 5.65, 30.2]], "largest_force_eV_per_A": 0.06}, "notes_on_the_results": {"warnings": ["The Fermi level has reached r²SCAN's own conduction band, whose carriers hold it back, so the barriers are less sure. The edges are read just behind the relaxed atoms.", "A negative barrier's size isn't reliable, since the edges were corrected after the charge had settled, and the k-mesh misses the band's extremum. It means that there is little or no barrier, and that the other is about the gap."]}, "run_times": ["structure search with the learned potential PET-MAD and D3 (40 atoms): 63 s on 16 vCPUs (AMD EPYC).", "r²SCAN+rVV10 potentials and edges of a bulk crystal in our DFT code (2 atoms): 3 s on 16 vCPUs (AMD EPYC).", "HSE06 band edges of a bulk crystal in our DFT code (2 atoms): 4 s on 16 vCPUs (AMD EPYC).", "r²SCAN+rVV10 relaxation of a slab in our DFT code, 3 runs (16 to 40 atoms): 16 to 330 s each on 16 vCPUs (AMD EPYC, Intel Xeon).", "r²SCAN+rVV10 single point of a slab in our DFT code, 3 runs (16 to 40 atoms): 20 to 313 s each on 16 vCPUs (AMD EPYC, Intel Xeon)."]}